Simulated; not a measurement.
{"formula": "Ag2InGaO4", "space_group": "P-3m1", "property": "point defect", "of": {"defect": "Sr on Ag's site"}, "method": {"name": "r²SCAN supercell at one k-point, searched from several starting structures in PBEsol, corrected for its size, and set against HSE06's band edges", "program": "VASP 6.6.1, with our DFT code for the band edges and the permittivity, and pydefect 0.10.1 for the correction", "known_error": "Twenty donors' levels were 0.15 eV from measured ones on average, but the seven deeper than 0.1 eV were 0.4 off and the worst 1.4; formation energies were 0.5 eV off for Schottky and Frenkel pairs, nearly all in halides, and a like calculation of neutral oxygen vacancies was 0.8 eV off."}, "notes": ["Charges from +1 to −1 were calculated, in a supercell of 96 atoms whose images lie 10.8 Å apart. There, at one mean-value k-point, away from Γ, VASP relaxed nine defect structures with PBEsol, and then, with r²SCAN, the best at each charge that the defect held. A relaxation stops, often at its first step in the second functional, once it is predicted to gain under 4 meV more in the first or 8 meV in the second, and that gain is counted. One that runs out of steps may have up to 50 meV left. The size correction (after Kumagai and Oba) uses a static permittivity of 7.8 to 11.2 by axis.", "Only the nearest neighbours are listed, so longer bonds may be left out.", "The remaining notes are on the crystal's structure and ground state.", "r²SCAN puts Cu's and Ag's filled d levels too high, so such a compound's gap is typically 0.8 to 1.5 eV too narrow, and can close."], "caution": "Some of these results are doubtful; see the notes after them.", "values": {"host_band_gap_eV": 1.75, "stable_charges": [1, 0], "transition_levels": [{"charges": "+1/0", "above_valence_band_eV": 1.7, "below_conduction_band_eV": 0.05, "kind": "shallow donor"}], "formation_energy_with_fermi_level_at_valence_band_top_eV": {"+1": 1.05, "0": 2.76}, "formation_energy_with_fermi_level_in_mid_gap_eV": 1.93, "growth_for_these_energies": {"chemical_potentials_from_elements_at_0_K_eV": {"Sr": -5.84, "Ag": 0.0}, "in_equilibrium_with": ["the phases into which the crystal would decompose, in its place", "elemental Ag", "solid AgGaO₂ from the Materials Project", "solid AgInO₂ from the Materials Project", "solid In₂O₃ from the Materials Project", "solid SrGa₂O₄ from the Materials Project"]}}, "structure": {"cell": {"a": 3.129, "c": 12.581}, "sites": [["Ag", "2d", "1/3", "2/3", 0.2575], ["In", "1a", 0, 0, 0], ["Ga", "1b", 0, 0, 0.5], ["O", "2d", "1/3", "2/3", 0.0915], ["O", "2d", "1/3", "2/3", 0.4242]], "relaxed_in": "r²SCAN", "starting_structure": "a calculated one from the Open Quantum Materials Database"}, "ground_state": {"method": "r²SCAN", "program": "our DFT code", "energy_above_hull_meV_per_atom": 49, "magnetic_order": "none"}, "notes_on_the_results": {"notes": ["Aligned by the mean electrostatic potential, HSE06's valence-band top lies 0.67 eV below r²SCAN's, and its conduction-band bottom 0.24 eV above r²SCAN's, whose gap is 0.84 eV with the supercell's settings. Unless it is said below, a deep level stays put while those edges move, so its depth changes by that edge's shift.", "The level (+1/0) is shallow: no deeper state of its electron was found by a search that began in PBEsol, and a hydrogen-like model with a calculated band mass of 0.33 free-electron masses binds it by roughly 0.046 eV.", "At a charge of +1, it has 2 O at 2.28 to 2.32 Å, where Ag had 2 O at 2.09 Å, and lies 0.6 Å off the site.", "By these energies the crystal can't form from O₂ at 1000 K and 1 bar (−1.10 eV for O), so, of the growths that its competing phases allow, the one that needs the least of that gas is taken, whether or not it is the best. These energies put the crystal 49 meV per atom above its competing phases of other formulas, so it is taken as level with them, which narrows the chemical potentials' range or fixes them.", "At a charge of −1 the extra electrons spread widely from each of the search's usual starting structures that settled in PBEsol, whose conduction band lies too low. So three distorted starting structures were relaxed again at a k-point where that band lies 0.97 eV higher. None gave a settled structure with those electrons localised in the gap. A DX centre isn't ruled out."]}, "run_times": {"this_property": ["Our DFT code, r²SCAN single point (8 atoms, 144 k-points): 5 s on 4 vCPUs (Intel Xeon 6975P-C).", "Our DFT code, HSE06 single point with band energies (8 atoms, 225 k-points, bands at 2 k-points): 49 s on 16 vCPUs (AMD EPYC).", "Our DFT code, r²SCAN single point with band energies (8 atoms, 225 k-points, bands at 4 k-points): 5 s on 4 vCPUs (Intel Xeon).", "Our DFT code, r²SCAN DFPT Γ-point phonons, permittivity and Born charges with their ground state (8 atoms, 225 k-points, further k-points of its own for the field's response): 2.6 min on 4 vCPUs (Intel Xeon Platinum 8488C).", "pydefect, finite-size charge corrections, 7 runs: 2 to 3 s each on 4 vCPUs, summing to 15 s.", "Its runs, timed or not, include those on the perfect crystal, and any on an element, but not those behind its hull of competing phases."]}}